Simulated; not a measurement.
{"formula": "La12Ni6O25", "space_group": "C222", "property": "magnetic ground state among collinear orders", "method": {"name": "r²SCAN+U (U = 2.4 eV on Ni)", "program": "dft", "known_error": "On oxides and halides with a U in our tests, it told rightly whether a magnet has a net moment or is an antiferromagnet in 158 of 184, missed measured ordered moments by 0.3 μB on average, and gave an order to 10 of 11 that really have none. Its competing phases and elements may have used one too. Put on one zero, their energies agreed within 0.13 meV per atom in nine of ten, but about one magnetic run in fifty ended in another state."}, "notes": ["The moments are spins alone, and a site's is that within a sphere whose radius is about 0.4 of its atom's shortest bond.", "A label such as Ni1 counts that element's sites, in the structure's order.", "The polarisation is averaged over about 0.1 eV.", "Moments that are too large can reverse the polarisation's sign, as they do in iron."], "caution": "Some of these results are doubtful; see the notes after them.", "values": {"magnetic_order": "ferrimagnetic", "kind_of_order_is_decided_in_this_method": false, "net_moment_μB_per_formula_unit": 3.49, "magnetisation_T": 0.071, "site_moments_μB": {"Ni1": 1.53, "Ni2": [1.47, -1.47], "O10": 0.06, "O9": [0.04, -0.04], "O8": [0.06, -0.06]}, "spin_polarisation_at_fermi_level_percent": 25, "list_of_orders": [{"order": "the ground state's order (spins opposed in none of the Ni2–Ni2 pairs at 3.80 Å, none of the Ni1–Ni1 pairs at 3.88 Å, none of the Ni2–Ni2 pairs at 3.88 Å, all at 6.86 Å and half of the Ni1–Ni2 pairs at 6.92 Å)", "energy_meV_per_magnetic_atom": -0.7}, {"order": "spins opposed in none of the Ni2–Ni2 pairs at 3.80 Å, none of the Ni1–Ni1 pairs at 3.88 Å, none of the Ni2–Ni2 pairs at 3.88 Å, all at 6.86 Å and all of the Ni1–Ni2 pairs at 6.92 Å", "energy_meV_per_magnetic_atom": -0.6}, {"order": "spins opposed in none of the Ni2–Ni2 pairs at 3.80 Å, none of the Ni1–Ni1 pairs at 3.88 Å, none of the Ni2–Ni2 pairs at 3.88 Å, all at 6.86 Å and none of the Ni1–Ni2 pairs at 6.92 Å", "energy_meV_per_magnetic_atom": -0.6}, {"order": "parallel spins", "energy_meV_per_magnetic_atom": 0}, {"order": "spins opposed in all of the Ni2–Ni2 pairs at 3.80 Å, all of the Ni1–Ni1 pairs at 3.88 Å, all of the Ni2–Ni2 pairs at 3.88 Å, half at 6.86 Å and none of the Ni1–Ni2 pairs at 6.92 Å", "energy_meV_per_magnetic_atom": 153}]}, "structure": {"cell": {"a": 5.522, "b": 38.131, "c": 5.446}, "sites": [["La", "8l", 0.2378, 0.1294, 0.7581], ["La", "8l", 0.2393, 0.2959, 0.251], ["La", "8l", 0.2487, 0.465, 0.7515], ["Ni", "4k", 0.25, 0.25, 0.7494], ["Ni", "8l", 0.2448, 0.4172, 0.2551], ["O", "2a", 0, 0, 0], ["O", "4g", 0, 0.0816, 0], ["O", "4g", 0, 0.2465, 0], ["O", "4g", 0, 0.4135, 0], ["O", "4h", 0, 0.084, 0.5], ["O", "4h", 0, 0.2462, 0.5], ["O", "4h", 0, 0.4059, 0.5], ["O", "8l", 0.1888, 0.4707, 0.3015], ["O", "8l", 0.2083, 0.1442, 0.2304], ["O", "8l", 0.2079, 0.3078, 0.7431]], "relaxed_in": "r²SCAN+U (U = 2.4 eV on Ni)", "starting_structure": "a calculated one from the Materials Project"}, "ground_state": {"method": "r²SCAN+U", "program": "dft", "energy_above_hull_meV_per_atom": 24}, "notes_on_the_results": {"notes": ["By their coarse meshes of k-points, the list's energies can be several meV off.", "The crystal's relaxation began in space group P1 with 43 atoms in the primitive cell, and ended within 0.03 Å of the higher symmetry of space group C222.", "The magnetic order is undecided, since the lowest states are too close to rank with confidence. One of them has opposed spins and no net moment, and the values are for another. Spins are parallel out to 5.52 Å, and opposed in all of the Ni2–Ni2 pairs at 6.87 Å and in all at 6.90 Å. The pairs that O bridges at over 140° are Ni–O–Ni at 3.80 to 3.96 Å (154 to 177°), all parallel.", "This is the lowest state found from 31 collinear starts. The list's distances and energies, per Ni, are from rougher runs with fewer k-points, on the structure relaxed from parallel spins. With the two compared states relaxed and with the full k-points, this state lies 0.7 meV per Ni below parallel spins. The list leaves out further states, from −0.1 up.", "The electrons with a U may settle in several states, and this is the lowest that a search found in this cell.", "The ground state's Fermi level lies about 1.5 eV below a gap of about 0.7 eV, with 2 holes between them for every 43 atoms.", "The crystal comes out as a metal with its U, which suits insulators: a U favours moments, and an order of charges or orbitals that would open a gap can be missed."]}}